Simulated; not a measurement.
{"formula": "Y2Ir4InSn3", "space_group": "P-4m2", "property": "Mössbauer parameters", "of": {"nucleus": "119Sn"}, "method": {"name": "r²SCAN", "program": "dft", "known_error": "In our tests its isomer shifts missed 27 measured ones by 0.12 mm/s on average, and its splittings were typically a quarter off, and too large for tin(II)."}, "notes": ["The parameters are for atoms at rest. Velocities are for the γ ray of 23.87 keV. The splitting has the sign of eQVzz, for the excited level's tabulated quadrupole moment Q of −132 mb (Stone, IAEA, INDC(NDS)-0833, 2021). A site's number counts its element's sites in the structure's order.", "The isomer shift is against CaSnO₃ or SnO₂, from the density at the nucleus by a straight line that is fitted to the measured shifts of 27 sites. How well it ranks similar crystals hasn't been tested.", "Spin–orbit coupling is left out, which can move the gradients at and beside Ir, In and Sn. In our tests it moved some heavy elements' by next to nothing, and Bi's in Bi₂Se₃ by over half."], "values": {"sites": {"Sn1": {"isomer_shift_mm_per_s": 1.51, "quadrupole_splitting_mm_per_s": 0.39, "Vzz_1e21_V_per_m2": -4.65, "asymmetry": 0, "Vzz_axis": "along c"}, "Sn2": {"isomer_shift_mm_per_s": 1.41, "quadrupole_splitting_mm_per_s": 0.75, "Vzz_1e21_V_per_m2": -9.08, "asymmetry": 0.02, "Vzz_axis": "along c (towards a neighbouring Ir)"}}, "mean_isomer_shift_mm_per_s": 1.44}, "structure": {"cell": {"a": 4.321, "c": 11.21}, "sites": [["Y", "2g", 0, 0.5, 0.2429], ["Ir", "1a", 0, 0, 0], ["Ir", "1b", 0.5, 0.5, 0], ["Ir", "2g", 0, 0.5, 0.6417], ["In", "1c", 0.5, 0.5, 0.5], ["Sn", "1d", 0, 0, 0.5], ["Sn", "2g", 0, 0.5, 0.8693]], "relaxed_in": "r²SCAN", "starting_structure": "a guess, made by putting other elements into a known structure and scaling its cell"}, "ground_state": {"method": "r²SCAN", "program": "dft", "energy_above_hull_meV_per_atom": 116, "magnetic_order": "none"}, "notes_on_the_results": {"notes": ["By Löwdin's projections, Sn1's valence shell holds 1.27 s and 2.74 p electrons, of which the p orbital along the axis of Vzz holds 1.00 electrons, and the two across it 0.87 each on average; Sn2's valence shell holds 1.34 s and 2.96 p electrons, of which the p orbital along the axis of Vzz holds 1.00 electrons, and the two across it 0.98 each on average. These counts move charge from anions to cations, so they compare only between sites with like neighbours, and to about 0.03 electron. In our tests an imbalance of under 0.2 electron followed the gradient poorly. In a few test crystals an s electron was worth about +3.6 mm/s of shift, and a p electron −0.4."]}, "run_times": {"this_property": ["r²SCAN single point with electric field gradients, 2 runs (10 atoms): 16 s (968 k-points) and 22 s (1,960 k-points) on 16 vCPUs (AMD EPYC).", "r²SCAN single point (10 atoms, 384 k-points): 38 s on 4 vCPUs (AMD EPYC).", "Together these used 13 vCPU-minutes."]}}